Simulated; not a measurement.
{"formula": "TbCr6Ge6", "space_group": "Amm2", "property": "magnetic ground state among collinear orders", "method": {"name": "r²SCAN", "program": "our DFT code", "known_error": "On metals of V to Ni other than oxides and halides in our tests, it told rightly whether a magnet has a net moment or is an antiferromagnet in 82 of 96, made strong magnets' net moments 14% too large on average, and gave moments to 13 of 22 that have no magnetic order. Its competing phases and elements may have used one too. Put on one zero, their energies agreed within 0.13 meV per atom in nine of ten, but about one magnetic run in fifty ended in another state."}, "notes": ["The moments are spins alone, and a site's is that within a sphere whose radius is about 0.4 of its atom's shortest bond.", "A label such as Cr1 counts that element's sites, in the structure's order.", "Tb is calculated as trivalent, with its 4f electrons held in the core, so their moment and levels are left out. Its PAW file is pslibrary's, regenerated with an added f projector that was set by agreement with VASP.", "Plain r²SCAN's moments in the antiferromagnetic metals that we tested were about right where the measured ones are large, but 1 to 2 μB too high where those are about 2 μB or less. Plain r²SCAN also gives moments, small or large, to many metals that have no magnetic order.", "r²SCAN's large moments on Cr made several metals' volumes over 5% too large in our tests."], "caution": "Some of these results are doubtful; see the notes after them.", "structure": {"cell": {"a": 8.282, "b": 9.384, "c": 5.304}, "sites": [["Tb", "2a", 0, 0, 0], ["Cr", "4c", 0.2528, 0, 0.4799], ["Cr", "8f", 0.251, 0.2437, 0.2623], ["Ge", "4c", 0.3475, 0, 0.9803], ["Ge", "4d", 0, 0.1622, 0.5073], ["Ge", "4e", 0.5, 0.1646, 0.5145]], "relaxed_in": "r²SCAN", "starting_structure": "a calculated one from the Materials Project"}, "values": {"magnetic_order_without_4f_moments": "antiferromagnetic", "kind_of_order_is_decided_in_this_method": true, "net_moment_without_4f_moments_μB_per_formula_unit": 0.0, "site_moments_without_4f_moments_μB": {"Tb": [0.04, -0.04], "Cr1": [2.85, -2.85], "Cr2": [2.78, -2.78], "Ge2": [0.04, -0.04], "Ge3": [0.04, -0.04], "Ge1": [0.05, -0.05]}, "list_of_orders": [{"order": "the ground state's order (spins opposed in 2/3 of the Cr–Cr pairs at 2.68 Å, none at 4.11 Å, none at 4.17 Å and 1/3 at 4.64 Å)", "energy_meV_per_magnetic_atom": -254}, {"order": "spins opposed in 2/3 of the Cr–Cr pairs at 2.68 Å, none at 4.11 Å, all at 4.17 Å and 1/3 at 4.64 Å", "energy_meV_per_magnetic_atom": -232}, {"order": "spins opposed in 2/3 of the Cr–Cr pairs at 2.68 Å, none at 4.11 Å, none at 4.17 Å and 2/3 at 4.64 Å", "energy_meV_per_magnetic_atom": -227}, {"order": "spins opposed in 2/3 of the Cr–Cr pairs at 2.68 Å, all at 4.11 Å, none at 4.17 Å and 1/3 at 4.64 Å", "energy_meV_per_magnetic_atom": -192}, {"order": "parallel spins", "energy_meV_per_magnetic_atom": 0}]}, "measured": ["The measured magnetic order is ferrimagnetic, with canted moments, by neutron diffraction, on a powder, for the crystal whose published structure has space group P6/mmm (quoted by Choi et al., arXiv:2512.16868, 2025). The calculation holds the 4f electrons of Tb in the core, and so leaves out their moments.", "The measured ordered moment of its Tb atoms is 8.74 μB, by neutron diffraction, on a powder, for the crystal whose published structure has space group P6/mmm (quoted by Choi et al., arXiv:2512.16868, 2025). The calculation holds the 4f electrons of Tb in the core, and so leaves out their moments.", "A real order can be non-collinear, or repeat over a longer distance than any of the few arrangements that are calculated."], "ground_state": {"method": "r²SCAN", "program": "our DFT code", "energy_above_hull_meV_per_atom": 0}, "notes_on_the_results": {"notes": ["By their coarse meshes of k-points, the list's energies can be several meV off.", "The crystal's relaxation began in space group P6/mmm with 13 atoms in the primitive cell, and didn't keep that symmetry.", "Spins are opposed in all of the Cr1–Cr2 pairs at 2.56 Å and in all of the Cr2–Cr2 pairs at 2.65 Å. The spins form (001) layers 1.1 to 1.5 Å apart, two up and two down. In the usual hexagonal axes of the undistorted crystal, they are (110) layers.", "This is the lowest state found from 30 collinear starts. The list's distances and energies, per Cr, are from rougher runs with fewer k-points, on one structure close to the final one. With the two compared states relaxed and with the full k-points, this state lies 240 meV per Cr below parallel spins. The list leaves out further states, from −186 up.", "By our own fit to the orders' energies, the Cr–Cr pairs at 2.68 Å favour opposed spins, yet this order has 1/3 of them parallel. So a non-collinear order, which this search leaves out, is likely to be lower."]}}